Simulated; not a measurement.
{"formula": "La3Cu3Ga8", "space_group": "Immm", "property": "optical response and colour of a metal", "method": {"name": "r²SCAN", "program": "dft", "known_error": "In our tests on 21 metals, its reflectance near 633 nm missed the measured one by 4 percentage points in the median, but by 19 to 28 in copper, TiN and AuAl₂, and in an earlier test by 38 in VN."}, "notes": ["The spectrum is that of independent particles, without local fields or spin–orbit coupling. The free electrons' damping isn't calculated, but taken as 0.1 eV. The transitions between bands are smeared by 0.1 eV, and their lifetimes, which would smooth peaks and dips, are left out.", "A reflectance is a flat surface's at normal incidence, and the colour is that of its mirror reflection in daylight. They and ε are means over polarisations. The film is free-standing and has that mean ε, and the sunlight is AM1.5G. The sphere is far smaller than the wavelength, and a value for a range is a mean over photon energy.", "r²SCAN puts the filled d bands of Cu too high, so any transitions from them begin too low, in a true metal by some tenths of an eV. r²SCAN misplaces the f levels of La, so the transitions from or to them are unreliable.", "The lowest plasmon is taken as the first energy at which ε₁ rises through zero with an ε₂ under 2, or under 5 if that zero is sharp. The strongest peak of energy loss can lie far higher. Over 8 eV ε₁ often grazes zero, so the plasmon can be many eV wide, and another zero could have counted. Its energy hasn't been tested against measurement."], "structure": {"cell": {"a": 4.41, "b": 9.393, "c": 12.884}, "sites": [["La", "2a", 0, 0, 0], ["La", "4i", 0, 0, 0.3019], ["Cu", "2d", 0.5, 0, 0.5], ["Cu", "4h", 0, 0.1922, 0.5], ["Ga", "8l", 0, 0.2873, 0.1318], ["Ga", "8l", 0, 0.3605, 0.345]], "relaxed_in": "r²SCAN", "starting_structure": "a calculated one from the Alexandria database"}, "values": {"unscreened_plasma_energy_of_free_electrons_eV": 2.6, "least_unscreened_plasma_energy_over_polarisations_eV": 2.24, "polarisation_of_plasmon_and_onset": "along a", "lowest_plasmon_eV": 13.68, "interband_onset_eV": null, "reflectance_percent": {"450 nm": 60, "550 nm": 61, "633 nm": 61, "650 nm": 61}, "permittivity_at_633_nm": {"ε1": -1.1, "ε2": 30}, "interband_ε2": {"0.5 eV": 53, "0.75 eV": 43, "1 eV": 46, "1.25 eV": 40, "1.5 eV": 37, "2 eV": 29, "3 eV": 16, "5 eV": 8.4}, "plasmonic_quality_−ε1/ε2_at_633_nm": 0.04, "colour_CIELAB": {"L*": 82, "a*": 0, "b*": 0, "C*": 1}, "sunlight_absorbed_by_an_opaque_piece_percent": 39, "daylight_through_a_10_nm_film_percent": 15, "width_of_hyperbolic_range_eV": 0.0, "absorption_of_a_small_sphere_in_water_um2_per_um3": {"400 to 700 nm": 12, "700 to 1350 nm": 3.4}, "mean_interband_ε2_from_800_to_2500_nm": 43}, "ground_state": {"method": "r²SCAN", "program": "dft", "energy_above_hull_meV_per_atom": 100, "magnetic_order": "none"}, "notes_on_the_results": {"notes": ["The free electrons' plasma energy is 2.60 eV (2.8 along a, 2.2 along b and 2.7 along c). The plasmon is given for light polarised along a, where the crystal conducts best. That polarisation's ε₁ first rises through zero at 0.46 eV, but with an ε₂ of 74 that is too damped to count as a plasmon. The lowest zero that is sharp, or has little loss, is the plasmon at 13.68 eV.", "For light polarised along a, the ε₂ of the transitions between bands is already over 1 at 0.3 eV, the lowest energy that is looked at, so no onset is given. A clear window, in which it stays under 1 just above the plasmon, is looked for only where the plasmon lies under 5 eV.", "At 633 nm, by axis, ε is 1.4 + 31i along a, −2.7 + 28i along b and −1.8 + 30i along c.", "The absorption of a small sphere of it in water has no strong, clear peak between 0.5 and 5 eV, but rises to 63 μm² per μm³ by 5 eV. The sphere's plasmon needs ε₁ near −3.5 and a small ε₂.", "From 1.59 eV to 2.03 eV, ε₁ is negative for one polarisation and positive for another, and that is the widest of several such stretches. But to count as hyperbolic it has to be larger in size than ε₂ in both, and no such range is 0.05 eV wide. Within that stretch it comes nearest at 1.80 eV, where ε is 2.2 + 33i along a, −2.1 + 32i along b and −2.2 + 37i along c."]}, "run_times": {"this_property": ["r²SCAN single point with independent-particle optics (14 atoms, 288 k-points, 144-point k-mesh for the optics, 212 bands, k·p interpolation between the k-points): 39 s on 16 vCPUs (AMD EPYC)."]}}